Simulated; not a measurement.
{"formula": "Hf0.233Zn0.767Rh", "space_group": "Pm-3m", "property": "random alloy", "of": {"alloy": "Hf1-xZnxRh", "x": 0.767}, "method": {"name": "r²SCAN on a special quasirandom cell of 60 atoms, at 0 K and without the entropy of mixing", "program": "The DFT code, and icet 4.0 for the arrangement", "known_error": "We have no test on such alloys, and in our tests on eight alloys of two metals, the mixing energy missed the measured or fitted one by 17 meV per atom on average, and by 48 in Cu–Au."}, "notes": ["Neither end member was found to have moments, and the cell was calculated without spin.", "The distances are means over each shared site's 8 nearest atoms.", "The formation energy is relative to hcp Hf, hcp Zn and fcc Rh."], "caution": "Some of these results are doubtful; see the notes after them.", "values": {"mixing_energy_meV_per_atom": -133.8, "interaction_parameter_eV_per_shared_site": -1.496, "formation_energy_eV_per_atom": -0.672, "density_g_per_cm3": 11.43, "volume_Å3_per_atom": 14.14, "volume_above_vegards_law_percent": -0.1, "mean_nearest_neighbour_distances_Å": {"Hf–Rh": 2.68, "Zn–Rh": 2.63}}, "structure": {"cell": {"a": 3.047}, "sites": [[{"Hf": 0.233, "Zn": 0.767}, "1a", 0, 0, 0], ["Rh", "1b", 0.5, 0.5, 0.5]], "relaxed_in": "r²SCAN", "starting_structure": "one between the relaxed HfRh and RhZn, both begun in the structure of HfRh, which is a measured one from the Crystallography Open Database"}, "ground_state": {"method": "r²SCAN", "program": "dft", "energy_above_hull_meV_per_atom": 19}, "notes_on_the_results": {"notes": ["By a learned potential, HfRh would distort in this structure and gain 6 meV per atom. Its energy and volume leave that out, while the alloy's cell was free to distort, so the mixing energy may be too low, and the departure from Vegard's law may be the distortion's.", "Among measured and predicted phases the hull is of HfRh4Zn3 (P4/mmm) and HfRh6Zn5 (Cmmm), and lies 153 meV per atom below the end members in this structure, from which the mixing energy is taken.", "The mixing energy takes the end members on the cell's own k-points, and would be −133.8 meV per atom with them on their usual meshes. In our tests on small cells of metals, the k-points left errors of up to 4 meV per atom in the mixing energy.", "The structure is the supercell's average, in HfRh's symmetry, and the atoms lie up to 0.15 Å from its sites. A learned potential took the relaxation's first steps, and DFT finished it."]}, "run_times": {"this_property": ["r²SCAN single point, 9 runs: from 3 s (2 atoms, 1,458 k-points, light settings) to 20 s (4 atoms, 1,024 k-points, spin-polarised, light settings) on 4 vCPUs, summing to 70 s.", "r²SCAN relaxation, 2 runs (2 atoms): 6 s (2,916 k-points, 5 steps) and 16 s (6,912 k-points, 4 steps) on 4 vCPUs.", "r²SCAN single point with band energies (2 atoms, 1,372 k-points, bands at 204 k-points): 4 s on 4 vCPUs (Intel Xeon 6975P-C).", "r²SCAN single point with density of states (2 atoms, 4,000 k-points): 7 s on 4 vCPUs (Intel Xeon Platinum 8259CL).", "r²SCAN+SOC single point with density of states (2 atoms, 4,000 k-points): 14 s on 4 vCPUs (Intel Xeon 6975P-C).", "The learned potential PET-MAD, first guess at the structure, which DFT may not use (2 atoms): 10 s on 4 vCPUs (AMD EPYC).", "r²SCAN single point, 7 runs (2 atoms): from 3 s (2,048 k-points, light settings) to 36 s (3,600 k-points) on 4 vCPUs (AMD EPYC), summing to 78 s.", "r²SCAN single point (60 atoms, 120 k-points): 4.7 min on 16 vCPUs (AMD EPYC).", "r²SCAN relaxation, 4 runs (2 atoms): from 5 s (13×13×13 k-mesh, 6 steps) to 10 s (8,788 k-points, 4 steps) on 4 vCPUs (AMD EPYC), summing to 26 s.", "r²SCAN relaxation (60 atoms, 60 k-points, 4 steps): 3.9 min on 16 vCPUs (AMD EPYC).", "r²SCAN single point with band energies (2 atoms, 13×13×13 k-mesh, bands at 288 k-points): 5 s on 4 vCPUs (AMD EPYC).", "The learned potential PET-MAD, relaxations of the shaken end members, with the choice of their supercell (60 atoms): 1.9 min on 4 vCPUs (AMD EPYC).", "icet and the learned potential PET-MAD, search for a special quasirandom structure, and its relaxation to start DFT from (60 atoms): 45 s on 4 vCPUs (AMD EPYC).", "Together these used 2.8 vCPU-hours.", "Of these, the runs added for a random alloy's supercell (methods run: r²SCAN, a learned potential) used 2.7 vCPU-hours.", "A calculation may also rest on runs that weren't added for it.", "Its runs, timed or not, include those on its pure end members."]}}